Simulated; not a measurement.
{"formula": "Sc2(SeO3)3", "space_group": "P6_3/m", "property": "band gap", "method": {"name": "HSE06, without phonons or spin–orbit coupling, but for the values that name the coupling", "program": "dft"}, "structure": {"cell": {"a": 8.187, "c": 7.671}, "sites": [["Sc", "4f", "1/3", "2/3", 0.0449], ["Se", "6h", 0.3018, 0.0319, 0.25], ["O", "6h", 0.1275, 0.509, 0.25], ["O", "12i", 0.1678, 0.7489, 0.5783]], "relaxed_in": "r²SCAN", "starting_structure": "a measured one from the Crystallography Open Database"}, "values": {"band_gap_eV": 5.71, "gap_type": "indirect", "valence_top_at": "H", "conduction_bottom_at": "Γ", "least_direct_gap_eV": 5.83, "least_direct_gap_at": "Γ", "band_gap_with_spin_orbit_eV": 5.71}, "ground_state": {"method": "r²SCAN", "program": "dft", "energy_above_hull_meV_per_atom": 0, "band_gap_eV": 4.48, "magnetic_order": "none"}, "notes_on_the_results": {"notes": ["Spin–orbit coupling doesn't change the gap in r²SCAN on this structure, and so is taken not to change HSE06's."], "on_the_method": {"known_error": "In our tests on crystals other than halides to which it gave 4 to 6 eV, HSE06 missed 14 measured band gaps by 0.4 eV on average, nearly always too narrow, and 28 edges of absorption by as much, either way."}}, "run_times": {"this_property": ["HSE06 single point with band energies (28 atoms, 3×3×3 k-mesh, bands at 1 k-point): 33 s on 16 vCPUs (AMD EPYC).", "r²SCAN+SOC single point with band energies (28 atoms, 3×3×3 k-mesh, with a search for the band edges over many further k-points): 18 s on 16 vCPUs (AMD EPYC).", "Together these used 14 vCPU-minutes.", "Of these, the runs added for a study of the band edges with spin–orbit coupling (methods run: r²SCAN+SOC) used 4.8 vCPU-minutes.", "A calculation may also rest on runs that weren't added for it."]}}